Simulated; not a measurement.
{"fragment": "O2", "formula": "O2", "face": "θ-CuAl₂(101)", "about": "Part of a network of reactions for the thermal atomic layer deposition of CuAl2 on itself. The slab was cut from the crystal at rev-vdW-DF2's lattice (a = 6.044, c = 4.870 Å), and is 6.3 Å thick, with its lowest 42% of atoms held and Al and Cu outermost. In rev-vdW-DF2 its surface energy is 20% above that of the lowest face that was tried, (001), at chemical potentials midway between those of the film's equilibria with its two neighbouring solids. In rev-vdW-DF2's tests of this slab with Cl, CO and an adatom, a finer k-mesh than the energies' moved an energy of adsorption by up to 0.03 eV (2.5%), a wider cell (where the site was the same) by 0.01 eV (1.1%), and more held layers by 0.11 eV (10.4%), where the percentages are of those energies' mean size. By rev-vdW-DF2's static energies this ending would take up more Al even at the film's Al-poor limit, so a lone fragment here binds to a face that would probably be partly covered. The film is taken to be this form of the crystal, though it may grow in another, or be amorphous.", "method": "Plane-wave PAW DFT. rev-vdW-DF2 made the structures and vibrations, from starts that learned potentials proposed, and r²SCAN+rVV10, optB88-vdW and RPBE are single points on those structures. optB88-vdW is close kin to rev-vdW-DF2, so their agreement shows little, and RPBE has no dispersion, so it binds large fragments too weakly. A star marks what is adsorbed. Each fragment is alone in its cell on a clean face, where a film that grows is crowded and rough. Energies are electronic, with no zero-point energy unless they say so. The slab is Al48Cu24, with its lowest 30 atoms held, in a cell of 1.41 nm² by 20 Å, with a dipole correction. Its k-mesh is 2×2 shifted for structures and 3×3 shifted for energies, which are extrapolated from a Gaussian smearing of 0.2 eV. Each energy had a search for lower electronic states. rev-vdW-DF2's also tested for a magnet, and the other methods have spin only where it found one. Free molecules and solids were relaxed in rev-vdW-DF2 too, in cells and meshes of their own, and each method has one cutoff for them and the slab. Atoms count as bonded within 1.22 times the sum of their covalent radii plus 0.1 Å, and hollows of different stacking aren't told apart. Wavenumbers are with the slab held still, so by the reduced mass the stretch of a bond to one of its atoms is too low, by up to about half where that atom is much the lighter.", "search": "The learned potential PET-MAD relaxed 40 starts, which were made by bringing the free molecule down onto the face, and as that could put its centre on the slab, 24 more that were docked. It then tried 16 changes to the lowest. Another learned potential relaxed 48 more starts. DFT relaxed 3 of the proposed structures.", "known_errors": ["Against 9 binding energies of H, O and small molecules on Ru, Rh and Ir, derived from measurements, the mean absolute error was 0.33 eV (29% of the mean size) in rev-vdW-DF2, 0.49 (43%) in r²SCAN+rVV10, 0.33 (29%) in optB88-vdW and 0.29 (25%) in RPBE. In rev-vdW-DF2, all of them were too strong. RPBE's error is mostly that of NH₃ and two alkanes, which it binds too weakly or not at all. In rev-vdW-DF2, 7 differences between them of over 0.2 eV (0.61 on average) were 25% off, and 100% had the right sign. So rev-vdW-DF2 missed our pass mark (0.2 eV and 25%, with differences under 50% off and 85% right in sign). Trends between faces are barely tested. No measured case had a halogen, a precursor or a large ligand, or was on Mo or a compound.", "A random 75 early fragments were searched again, about three times as hard and from another seed. In rev-vdW-DF2 that found a state over 0.1 eV lower (3% of a mean formation energy) in 6 of them, by at most 0.8 eV. The larger ones among them had had about 50 to 65 starts on PET-MAD, where later ones have 112."], "first_starts_that_became_something_else_on_PET-MAD": {"2 O*": 33}, "adsorption_energy_eV": {"reaction": "O2(g) → O2*", "unpaired_electrons_in_the_gas": 2, "rev-vdW-DF2": -3.06, "r²SCAN+rVV10": -3.01, "optB88-vdW": -3.22, "RPBE": -2.34, "range": "0.88 eV, 30% of their mean size (0.21 eV without RPBE)", "signs": "agree"}, "formation_energy_eV": {"reaction": "2 H2O(g) → O2* + 2 H2(g)", "rev-vdW-DF2": 1.79, "r²SCAN+rVV10": 1.96, "optB88-vdW": 1.55, "RPBE": 2.39, "range": "0.84 eV, 44% of their mean size (0.41 eV without RPBE)", "signs": "agree"}, "desorption": {"about": "Whole, by detailed balance with an ideal gas, assuming that every collision sticks with no barrier, on 15 sites a nm². It may react sooner. The adsorbate's atoms vibrate harmonically on a rigid slab, with imaginary modes and those under 50 cm⁻¹ raised to that, which understates the entropy of what is loosely bound.", "°C": [200, 300, 400], "rev-vdW-DF2_zero_point_change_on_adsorbing_eV": 0.04, "free_energy_of_adsorption_at_10_Pa_eV": {"rev-vdW-DF2": [-1.84, -1.59, -1.35], "r²SCAN+rVV10": [-1.79, -1.54, -1.3], "optB88-vdW": [-2.0, -1.76, -1.51], "RPBE": [-1.12, -0.87, -0.63]}, "log10_rate_constant_per_s": {"rev-vdW-DF2": [-15.5, -9.9, -6.0], "r²SCAN+rVV10": [-14.9, -9.5, -5.6], "optB88-vdW": [-17.2, -11.3, -7.2], "RPBE": [-7.8, -3.6, -0.6], "range": [9.4, 7.7, 6.6], "range_without_RPBE": [2.3, 1.8, 1.6]}}, "in_rev-vdW-DF2": {"bonded": "O to 1 Al and 1 Cu; O to 1 Al", "bonds_to_the_slab_Å": {"O1–Al(s)": [1.84], "O1–Cu(s)": [2.04], "O2–Al(s)": [1.78]}, "own_bonds_Å": {"O1–O2": 1.53}, "bader_charge_e": -1.67, "bader_charges_e": {"O1": -0.84, "O2": -0.83}, "work_function_eV": {"clean": 4.6, "with_it": 4.9}, "d_band_centre_of_the_bonded_atoms_when_clean_eV": -3.3, "largest_move_of_a_slab_atom_Å": 0.56, "wavenumbers_cm-1": "118 199 307 447 519 604", "poses_and_their_eV_above_it_on_the_structures_mesh": [["O to 1 Al and 1 Cu; O to 1 Al", 0.0], ["O to 1 Al; O to 1 Al and 1 Cu", 0.14]], "structure_Å": "O1 0.00 0.00 0.98; O2 -0.95 1.14 1.34; Al(s) 1.06 0.58 -0.41; Cu(s) -0.92 -1.30 -0.29; Al(s) -2.01 1.48 -0.05"}, "doubts": ["Some of these results are doubtful; see the notes after them."], "notes_on_the_results": {"doubts": ["In DFT 1 of its 3 starts didn't stay whole, and the lowest of those became 2 O*, so this minimum may be a high and short-lived one, whose energy is no guide to how strongly the face binds it."]}, "run_times": ["a search for a fragment's poses with the learned potential PET-MAD (74 atoms): 332 s on 16 vCPUs (AMD EPYC).", "relaxations with a learned potential, and not DFT (74 atoms): 8 s on one shared H100.", "rev-vdW-DF2 relaxation of a slab, 4 runs (72 to 74 atoms): 53 to 181 s each on 16 vCPUs (AMD EPYC, Intel Xeon).", "rev-vdW-DF2 single point on a slab, with a search for lower electronic states, 3 runs (72 to 74 atoms): 13 to 500 s each on 16 vCPUs (AMD EPYC, Intel Xeon).", "r²SCAN+rVV10 single point on a slab, with a search for lower electronic states, 2 runs (72 to 74 atoms): 133 to 148 s each on 16 vCPUs (Intel Xeon).", "optB88-vdW single point on a slab, with a search for lower electronic states, 2 runs (72 to 74 atoms): 34 to 37 s each on 16 vCPUs (AMD EPYC).", "RPBE single point on a slab, with a search for lower electronic states, 2 runs (72 to 74 atoms): 49 to 50 s each on 16 vCPUs (AMD EPYC, Intel Xeon).", "rev-vdW-DF2 force constants of an adsorbate by finite differences in the DFT code (74 atoms): 317 s on 16 vCPUs (Intel Xeon)."]}